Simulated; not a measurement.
{"formula": "GdZn3", "space_group": "Cmcm", "property": "orbital make-up of the electronic states", "method": {"name": "r²SCAN, with Löwdin's projections of the states", "program": "our DFT code", "known_error": "In our tests on 61 crystals, our DFT code and VASP agreed within 0.05 eV on a centre and 1 point on a share nine times in ten, but another choice of orbitals often changes a share by 10 to 60% of itself, and typically moves a centre by 0.1 eV, or by 0.3 for an early metal's d and 0.7 for a metal's p."}, "notes": ["Our DFT code projects the states on free atoms' orbitals, made orthogonal by Löwdin's method, and our own script averages over energy, so counts and shares are approximate.", "A shell's centre is the mean energy of the middle 80% of its filled states, over all its element's atoms, and its marks are the means around their 10% and 90% points. Its count includes its share of the bonds, so a formally empty shell has one too.", "In our tests against measurement (in arXiv:1505.05245 and arXiv:2007.11150), r²SCAN put the d states of Zn and Cd 1.6 to 3.2 eV too high.", "r²SCAN puts Gd's filled 4f states about 3 eV too high, and its empty ones too low.", "Energies are from the Fermi level, and states are counted down to −12 eV, or −17 for Gd 5d and Zn 3d. A shell may have gaps between its marks, so its centre is a mean and needn't be a level. Weight in a distant band can pull a mark far out, and the centre too.", "Densities of states are of both spins, and are converged to about 5%, except beside narrow peaks and in dips. Those at the Fermi level are averaged over about 0.1 eV, so beside a steep edge they take in its tail.", "The d shell of Gd is wide enough to take in part of the neighbours' states, so its weight in the filled states and at the Fermi level can be too high.", "These states are calculated without spin–orbit coupling, which would split Gd 4f.", "The remaining notes are on the crystal's structure and ground state.", "r²SCAN can choose the wrong magnetic order in a metal."], "caution": "Some of these results are doubtful; see the notes after them.", "values": {"filled_shells": {"Gd 5d": {"electrons_per_atom": 3.0, "centre_eV": -2.09, "lower_mark_eV": -6.1, "upper_mark_eV": -0.3}, "Gd 4f": {"electrons_per_atom": 7.1, "centre_eV": -5.34, "lower_mark_eV": -5.4, "upper_mark_eV": -5.3}, "Zn 3d": {"electrons_per_atom": 9.9, "centre_eV": -7.36, "lower_mark_eV": -7.8, "upper_mark_eV": -6.9}}, "states_at_the_fermi_level_per_eV_per_atom": 0.51, "mean_states_per_eV_per_atom_in_ranges_from_the_fermi_level": {"−1.5 to 0 eV": 0.51, "−0.3 to 0 eV": 0.45, "0 to 0.3 eV": 0.46, "0 to 1.5 eV": 0.4}, "shares_at_the_fermi_level_percent": {"Gd 5d": 51, "Gd 4f": 3, "Zn 3d": 1, "the rest": 45}, "states_at_the_fermi_level_per_eV_per_atom_of_its_element": {"Gd 5d": 1.04, "Gd 4f": 0.055, "Zn 3d": 0.01}}, "structure": {"cell": {"a": 4.41, "b": 10.125, "c": 6.56}, "sites": [["Gd", "4c", 0, 0.092, 0.25], ["Zn", "4c", 0, 0.7951, 0.25], ["Zn", "8f", 0, 0.3777, 0.0598]], "relaxed_in": "r²SCAN", "starting_structure": "a calculated one from the Open Quantum Materials Database"}, "ground_state": {"method": "r²SCAN", "program": "our DFT code", "energy_above_hull_meV_per_atom": 0, "magnetic_order": "ferromagnetic"}, "notes_on_the_results": {"notes": ["Within 1.5 eV of the Fermi level the density of states, per eV and atom and averaged over about 0.1 eV, is highest (0.93) at the upper end of that range. Within 1.5 eV of the Fermi level it is lowest (0.25) at +0.75 eV.", "The rest of the states lies in shells that aren't named, such as most elements' outer s, or in no orbital, as between the atoms. At the Fermi level it is so large that the named shells are a poor description. Most metals' empty p shells aren't projected on, so their neighbours' counts and shares take in part of that weight.", "The remaining notes are on the crystal's structure and ground state.", "The crystal's relaxation began in space group Pnma with 16 atoms in the primitive cell, and ended within 0.03 Å of the higher symmetry of space group Cmcm.", "Learned potentials relaxed some other structures of this formula and put them higher, and DFT didn't calculate them, so one may still be lower."]}, "run_times": {"this_property": ["Our DFT code, r²SCAN single point with density of states (16 atoms, 192 k-points, 1,050-point k-mesh for the density of states, spin-polarised): 3.0 min on 16 vCPUs (AMD EPYC)."]}}